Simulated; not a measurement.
{"formula": "Sr2In3Sn2", "space_group": "C2/m", "property": "orbital make-up of the electronic states", "method": {"name": "r²SCAN, with Löwdin's projections of the states", "program": "our DFT code", "known_error": "In our tests on 61 crystals, our DFT code and VASP agreed within 0.05 eV on a centre and 1 point on a share nine times in ten, but another choice of orbitals often changes a share by 10 to 60% of itself, and typically moves a centre by 0.1 eV, or by 0.3 for an early metal's d and 0.7 for a metal's p."}, "notes": ["Our DFT code projects the states on free atoms' orbitals, made orthogonal by Löwdin's method, and our own script averages over energy, so counts and shares are approximate.", "A shell's centre is the mean energy of the middle 80% of its filled states, over all its element's atoms, and its marks are the means around their 10% and 90% points. Its count includes its share of the bonds, so a formally empty shell has one too.", "Energies are from the Fermi level, and states are counted down to −17 eV. A shell may have gaps between its marks, so its centre is a mean and needn't be a level. Weight in a distant band can pull a mark far out, and the centre too.", "Densities of states are of both spins, and are converged to about 5%, except beside narrow peaks and in dips. Those at the Fermi level are averaged over about 0.1 eV, so beside a steep edge they take in its tail.", "The rest of the states lies in shells that aren't named, such as most elements' outer s, or in no orbital, as between the atoms. Most metals' empty p shells aren't projected on, so their neighbours' counts and shares take in part of that weight.", "The empty d shell of Sr is projected on for the shares, and not for the counts.", "The d shell of Sr is wide enough to take in part of the neighbours' states, so its weight at the Fermi level can be too high.", "These states are calculated without spin–orbit coupling, which would split In 5p and Sn 5p.", "The remaining notes are on the crystal's structure and ground state.", "r²SCAN puts grey tin, the reference for Sn, about 0.1 eV per atom too far below white tin, the metal (against the real difference in Mehl et al., arXiv:2010.07168). So a metal's formation energy can be about 0.1 eV too high for each Sn atom, as our fit to measured intermetallics also finds, with a wide scatter. That changes its energy above the hull only where elemental Sn is a competing phase."], "structure": {"cell": {"a": 11.972, "b": 4.688, "c": 7.863, "beta": 107.71}, "sites": [["Sr", "4i", 0.3629, 0, 0.2169], ["In", "2a", 0, 0, 0], ["In", "4i", 0.1028, 0, 0.4313], ["Sn", "4i", 0.3355, 0, 0.7502]], "relaxed_in": "r²SCAN", "starting_structure": "a calculated one from the Alexandria database"}, "values": {"filled_shells": {"In 5s": {"electrons_per_atom": 1.3, "centre_eV": -5.28, "lower_mark_eV": -8.7, "upper_mark_eV": -1.5}, "In 5p": {"electrons_per_atom": 2.2, "centre_eV": -2.78, "lower_mark_eV": -7.6, "upper_mark_eV": -0.5}, "Sn 5s": {"electrons_per_atom": 1.5, "centre_eV": -7.19, "lower_mark_eV": -9.1, "upper_mark_eV": -3.0}, "Sn 5p": {"electrons_per_atom": 3.0, "centre_eV": -2.44, "lower_mark_eV": -5.8, "upper_mark_eV": -0.7}}, "states_at_the_fermi_level_per_eV_per_atom": 0.28, "mean_states_per_eV_per_atom_in_ranges_from_the_fermi_level": {"−1.5 to 0 eV": 0.46, "−0.3 to 0 eV": 0.34, "0 to 0.3 eV": 0.28, "0 to 1.5 eV": 0.44}, "shares_at_the_fermi_level_percent": {"In 5p": 33, "Sr 4d": 27, "Sn 5p": 26, "In 5s": 8, "Sn 5s": 3, "the rest": 3}, "states_at_the_fermi_level_per_eV_per_atom_of_its_element": {"Sr 4d": 0.26, "In 5s": 0.053, "In 5p": 0.21, "Sn 5s": 0.029, "Sn 5p": 0.25}}, "ground_state": {"method": "r²SCAN", "program": "our DFT code", "energy_above_hull_meV_per_atom": 43, "magnetic_order": "none"}, "notes_on_the_results": {"notes": ["Within 1.5 eV of the Fermi level the density of states, per eV and atom and averaged over about 0.1 eV, is highest (0.62) at +1.35 eV. Within 1.5 eV of the Fermi level it is lowest (0.26) at +0.05 eV."]}, "run_times": {"this_property": ["Our DFT code, r²SCAN single point with density of states, 2 runs (7 atoms, 320 k-points, 2,025-point k-mesh for the density of states): 41 to 42 s each on 16 vCPUs (AMD EPYC).", "Of these, the runs added for the analysis of the shells (methods run: r²SCAN) used 11 vCPU-minutes.", "Of these, the runs added for the analysis of the Fermi level (methods run: r²SCAN) used 11 vCPU-minutes.", "A calculation may also rest on runs that weren't added for it."]}}